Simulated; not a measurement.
{"material": "HfS₂ on SiH", "family": "stacked monolayers of unlike semiconductors", "design": {"first": "SiH", "second": "HfS2"}, "what": "The band offsets of one monolayer on another. The barrier for an electron is the second sheet's conduction edge less the first's, and for a hole the first's valence edge less the second's. Where a sheet's two faces are of different elements, the one named last faces the other sheet. A polar sheet's free structure may be given either way up. No sheet's stability was tested. Structures are Cartesian, in Å.", "method": "Each free sheet is relaxed in r²SCAN+rVV10 within its structure type, after a rough relaxation in PBEsol. Its band edges against the vacuum are HSE06's, with r²SCAN's shift by spin–orbit coupling. A slightly strained common cell, relaxed in r²SCAN+rVV10, adds the dipole that joining makes. It stands for a twisted or incommensurate stack, on which the spacing and binding depend. The sheets' mixing of states and screening of each other are left out, as are excitons, and an alloy is one ordered cell. All is in VASP, without spin polarisation.", "check_against_measurements": {"summary": "No barrier for electrons was scored against a measurement in this family. Five between dichalcogenides of Mo, W or Pt were missed by 0.07 eV on average (Baranowski 2017, Li 2021, Catanzaro 2023, Zhao 2024, Zhang 2025). The one that was found for another sheet, from MoS₂ into BN, is converted from two measurements for holes that disagree (Xing 2020, Huberich 2026), and the calculation is 1.3 eV under their mean. The barrier for holes failed its check, mostly through doubtful measurements that it missed by up to 2.8 eV, as from WSe₂ into SnS₂ (Zribi 2019). It was 0.4 to 0.5 eV too small into BN from three dichalcogenides (Ulstrup 2019, Sushko 2020, Magorrian 2022), and 0.4 too large from MoSe₂ into PbI₂ (Xiao 2020). From WS₂ into GaS it is 0.97 eV, against 0.58 for stoichiometric GaS and 0.92 for a sulphur-poor film (Lu 2021). The least change below is a guess from those misses. No binding energy was checked.", "properties": {"barrier for electrons": {"bar": "unchecked", "least_change_taken_as_resolved": "0.6 eV"}}, "failed": {"barrier for holes": "an error in a change of 1.12 eV, against a bar of 0.35 and 1.07 for predicting no change, mostly through three doubtful measurements among nine"}}, "first": {"name": "SiH", "formula": "SiH", "structure_type": "a honeycomb capped on both sides", "edges_against_the_facing_vacuum_eV": {"r2SCAN": {"valence": -5.288, "conduction": -2.831}, "HSE06": {"valence": -5.566, "conduction": -2.642}, "HSE06_with_spin_orbit_shift": {"valence": -5.55, "conduction": -2.643}}, "edges_in_this_cell's_zone": ["Γ", "M"], "gap_eV": 2.907, "least_direct_gap_eV": 3.195, "vacuum_rise_from_far_to_facing_side_eV": -0.0, "before_relaxing": {"symbols": ["H", "Si", "Si", "H"], "cell": [[3.7074, 0.0, 0.0], [-1.8537, 3.210703, 0.0], [0.0, 0.0, 17.428893]], "positions": [[0.0, 0.0, 7.0], [0.0, 0.0, 8.42], [-0.0, 2.140468, 9.008893], [-0.0, 2.140468, 10.428893]]}, "relaxed": {"symbols": ["H", "Si", "Si", "H"], "cell": [[3.856507, 0.0, 0.0], [-1.928253, 3.339833, 0.0], [0.0, 0.0, 17.708693]], "positions": [[0.0, 0.0, 7.0], [0.0, 0.0, 8.491607], [0.0, 2.226555, 9.217086], [0.0, 2.226555, 10.708693]]}}, "second": {"name": "HfS2", "formula": "HfS2", "structure_type": "octahedra, like CdI₂", "edges_against_the_facing_vacuum_eV": {"r2SCAN": {"valence": -6.692, "conduction": -5.065}, "HSE06": {"valence": -6.999, "conduction": -4.911}, "HSE06_with_spin_orbit_shift": {"valence": -6.925, "conduction": -4.918}}, "edges_in_this_cell's_zone": ["Γ", "M"], "gap_eV": 2.007, "least_direct_gap_eV": 2.883, "vacuum_rise_from_far_to_facing_side_eV": 0.0, "before_relaxing": {"symbols": ["S", "Hf", "S"], "cell": [[3.6465, 0.0, 0.0], [-1.82325, 3.157962, 0.0], [0.0, 0.0, 16.877623]], "positions": [[-0.0, 2.105308, 7.0], [0.0, 0.0, 8.438812], [1.82325, 1.052654, 9.877623]]}, "relaxed": {"symbols": ["S", "Hf", "S"], "cell": [[3.628752, 0.0, 0.0], [-1.814376, 3.142591, 0.0], [0.0, 0.0, 16.875097]], "positions": [[-0.0, 2.095061, 7.0], [-0.0, 0.0, 8.437548], [1.814376, 1.04753, 9.875097]]}}, "alignment": "type II, with electrons in HfS₂ and holes in SiH, 0.66 eV apart", "barriers_from_first_into_second_eV": {"electron": -2.252, "hole": 1.352}, "stack": {"principal_strains": [[-0.0103, -0.0103], [0.0106, 0.0106]], "spacing_A": 2.648, "rigid_binding_meV_per_A2": 8.7, "rise_of_second_sheet_by_the_dipole_eV": 0.023, "before_relaxing": {"symbols": ["H", "Si", "Si", "H", "H", "Si", "Si", "H", "H", "Si", "Si", "H", "H", "Si", "Si", "H", "H", "Si", "Si", "H", "H", "Si", "Si", "H", "H", "Si", "Si", "H", "H", "Si", "Si", "H", "H", "Si", "Si", "H", "H", "Si", "Si", "H", "H", "Si", "Si", "H", "H", "Si", "Si", "H", "S", "Hf", "S", "S", "Hf", "S", "S", "Hf", "S", "S", "Hf", "S", "S", "Hf", "S", "S", "Hf", "S", "S", "Hf", "S", "S", "Hf", "S", "S", "Hf", "S", "S", "Hf", "S", "S", "Hf", "S", "S", "Hf", "S", "S", "Hf", "S"], "cell": [[13.22221, 0.0, 0.0], [-6.611106, 11.45077, 0.0], [0.0, 0.0, 23.36479]], "positions": [[-3.305554, 9.542308, 7.0], [-3.305554, 9.542308, 8.491607], [-1.101852, 9.542308, 9.217086], [-1.101852, 9.542308, 10.708693], [-3.305553, 5.725385, 7.0], [-3.305553, 5.725385, 8.491607], [-1.101852, 5.725385, 9.217086], [-1.101852, 5.725385, 10.708693], [-1e-06, 7.633846, 7.0], [-1e-06, 7.633846, 8.491607], [2.2037, 7.633847, 9.217086], [2.2037, 7.633847, 10.708693], [3.305551, 9.542308, 7.0], [3.305551, 9.542308, 8.491607], [5.509252, 9.542308, 9.217086], [5.509252, 9.542308, 10.708693], [-1e-06, 3.816923, 7.0], [-1e-06, 3.816923, 8.491607], [2.203701, 3.816924, 9.217086], [2.203701, 3.816924, 10.708693], [3.305552, 5.725385, 7.0], [3.305552, 5.725385, 8.491607], [5.509253, 5.725385, 9.217086], [5.509253, 5.725385, 10.708693], [6.611104, 7.633846, 7.0], [6.611104, 7.633846, 8.491607], [-4.407405, 7.633847, 9.217086], [-4.407405, 7.633847, 10.708693], [0.0, 0.0, 7.0], [0.0, 0.0, 8.491607], [2.203701, 0.0, 9.217086], [2.203701, 0.0, 10.708693], [3.305552, 1.908462, 7.0], [3.305552, 1.908462, 8.491607], [5.509253, 1.908462, 9.217086], [5.509253, 1.908462, 10.708693], [6.611104, 3.816923, 7.0], [6.611104, 3.816923, 8.491607], [8.814806, 3.816924, 9.217086], [8.814806, 3.816924, 10.708693], [6.611105, 0.0, 7.0], [6.611105, 0.0, 8.491607], [8.814806, 0.0, 9.217086], [8.814806, 0.0, 10.708693], [9.916657, 1.908462, 7.0], [9.916657, 1.908462, 8.491607], [-1.101851, 1.908462, 9.217086], [-1.101851, 1.908462, 10.708693], [9.463837, 1.344438, 16.36479], [10.989477, 2.812485, 14.927242], [8.955291, 3.399704, 13.489693], [6.921104, 3.986923, 16.36479], [8.446744, 5.454971, 14.927242], [6.412558, 6.04219, 13.489693], [5.904012, 0.463609, 16.36479], [7.429651, 1.931657, 14.927242], [5.395465, 2.518876, 13.489693], [4.378371, 6.629408, 16.36479], [5.904011, 8.097456, 14.927242], [3.869825, 8.684675, 13.489693], [3.361279, 3.106095, 16.36479], [4.886918, 4.574142, 14.927242], [2.852732, 5.161361, 13.489693], [-4.266921, 11.03355, 16.36479], [3.869826, 1.050828, 14.927242], [1.83564, 1.638048, 13.489693], [1.835638, 9.271894, 16.36479], [3.361278, 10.739941, 14.927242], [1.327092, 11.32716, 13.489693], [0.818545, 5.74858, 16.36479], [2.344185, 7.216627, 14.927242], [0.309999, 7.803847, 13.489693], [-0.198547, 2.225266, 16.36479], [1.327093, 3.693314, 14.927242], [-0.707093, 4.280533, 13.489693], [5.395464, 10.152722, 16.36479], [0.31, 0.17, 14.927242], [11.498024, 0.757219, 13.489693], [-1.724188, 8.391065, 16.36479], [-0.198548, 9.859113, 14.927242], [-2.232734, 10.446332, 13.489693], [10.48093, 4.867751, 16.36479], [-1.21564, 6.335799, 14.927242], [-3.249826, 6.923018, 13.489693], [7.938197, 7.510237, 16.36479], [-3.758373, 8.978284, 14.927242], [7.42965, 9.565504, 13.489693]]}, "relaxed": {"symbols": ["H", "Si", "Si", "H", "H", "Si", "Si", "H", "H", "Si", "Si", "H", "H", "Si", "Si", "H", "H", "Si", "Si", "H", "H", "Si", "Si", "H", "H", "Si", "Si", "H", "H", "Si", "Si", "H", "H", "Si", "Si", "H", "H", "Si", "Si", "H", "H", "Si", "Si", "H", "H", "Si", "Si", "H", "S", "Hf", "S", "S", "Hf", "S", "S", "Hf", "S", "S", "Hf", "S", "S", "Hf", "S", "S", "Hf", "S", "S", "Hf", "S", "S", "Hf", "S", "S", "Hf", "S", "S", "Hf", "S", "S", "Hf", "S", "S", "Hf", "S", "S", "Hf", "S"], "cell": [[13.22221, 0.0, 0.0], [-6.611106, 11.45077, 0.0], [0.0, 0.0, 23.210354]], "positions": [[-3.305394, 9.542367, 7.000786], [-3.305418, 9.542375, 8.491727], [-1.101422, 9.541281, 9.231811], [-1.100231, 9.540888, 10.722567], [-3.305349, 5.726225, 7.00126], [-3.305557, 5.726189, 8.492453], [-1.101465, 5.726442, 9.231986], [-1.10237, 5.727636, 10.722733], [0.000232, 7.633899, 7.000478], [0.000201, 7.633969, 8.49122], [2.203405, 7.634322, 9.232793], [2.203849, 7.633593, 10.723837], [3.30568, 9.542007, 7.000555], [3.305743, 9.542173, 8.491313], [5.508813, 9.542169, 9.233042], [5.509112, 9.543325, 10.724435], [-4e-06, 3.817557, 7.000532], [-9.4e-05, 3.817502, 8.4913], [2.203002, 3.81583, 9.231962], [2.202886, 3.81529, 10.722764], [3.304835, 5.725449, 7.001351], [3.304884, 5.725318, 8.492665], [5.50819, 5.724955, 9.229136], [5.505745, 5.724449, 10.719131], [6.610714, 7.634127, 7.000653], [6.610658, 7.633962, 8.491472], [8.813421, 7.634949, 9.231688], [8.812135, 7.63515, 10.722529], [4.9e-05, 0.000203, 7.001863], [3.1e-05, 0.000238, 8.493585], [2.204573, -0.000483, 9.233069], [2.204209, -0.00153, 10.724517], [3.305108, 1.908396, 7.00053], [3.305336, 1.908299, 8.491241], [5.509301, 1.907653, 9.226904], [5.509883, 1.905335, 10.716548], [6.610662, 3.817101, 7.0], [6.610668, 3.816985, 8.490225], [8.814097, 3.81761, 9.22586], [8.813909, 3.819459, 10.715265], [6.611429, -0.000521, 7.001153], [6.61162, -0.000434, 8.492268], [8.817201, 0.000505, 9.22868], [8.818371, 0.000827, 10.718601], [9.917103, 1.908782, 7.000208], [9.916989, 1.908981, 8.49062], [-1.10163, 1.910293, 9.231419], [-1.100208, 1.911205, 10.722158], [9.464505, 1.344094, 16.207345], [10.990336, 2.812498, 14.789303], [8.95518, 3.394653, 13.380169], [6.920592, 3.987151, 16.210354], [8.446827, 5.455461, 14.790422], [6.418258, 6.042729, 13.372931], [5.901592, 0.462686, 16.207347], [7.429264, 1.931519, 14.791173], [5.395331, 2.524112, 13.377857], [4.378961, 6.630726, 16.208675], [5.903854, 8.098187, 14.78789], [3.870064, 8.682985, 13.36568], [3.360552, 3.106628, 16.207202], [4.886871, 4.575052, 14.789972], [2.854468, 5.162444, 13.367142], [-4.266696, 11.034381, 16.208336], [3.869276, 1.050518, 14.788419], [1.832891, 1.639506, 13.365997], [1.835659, 9.270717, 16.20779], [3.361498, 10.739511, 14.788711], [1.322393, 11.32654, 13.374206], [0.81875, 5.749348, 16.206483], [2.344419, 7.216774, 14.787956], [0.308438, 7.802543, 13.364735], [-0.198619, 2.223912, 16.207977], [1.327294, 3.693079, 14.788415], [-0.705834, 4.27846, 13.367283], [5.395377, 10.152012, 16.208794], [0.309979, 0.169741, 14.78706], [11.496203, 0.753086, 13.368419], [-1.723041, 8.391272, 16.209198], [-0.198988, 9.858431, 14.788808], [-2.232186, 10.447519, 13.367933], [-2.740307, 4.866927, 16.209306], [-1.215776, 6.336064, 14.788514], [-3.248209, 6.922444, 13.36842], [7.939387, 7.510442, 16.20838], [-3.758659, 8.978734, 14.787678], [7.430424, 9.564835, 13.364188]]}}, "run_times": ["r²SCAN+rVV10 relaxation of a free sheet in VASP, on 8×8 k-points (4 atoms): 206 s on 16 vCPUs (AMD EPYC).", "r²SCAN and HSE06 bands of a free sheet in VASP, on 12×12 k-points (4 atoms): 108 s on 16 vCPUs (Intel Xeon).", "r²SCAN bands of a free sheet with spin–orbit coupling in VASP, on 24×24 k-points (4 atoms): 93 s on 16 vCPUs (AMD EPYC).", "r²SCAN+rVV10 relaxation of a free sheet in VASP, on 9×9 k-points (3 atoms): 265 s on 16 vCPUs (Intel Xeon).", "r²SCAN and HSE06 bands of a free sheet in VASP, on 18×18 k-points (3 atoms): 206 s on 16 vCPUs (Intel Xeon).", "r²SCAN bands of a free sheet with spin–orbit coupling in VASP, on 36×36 k-points (3 atoms): 525 s on 16 vCPUs (AMD EPYC).", "r²SCAN+rVV10 search for the stack's spacing in VASP, on 2×2 k-points (87 atoms): 2,630 s on 60 vCPUs (AMD EPYC).", "r²SCAN+rVV10 relaxation of the stack in VASP, on 2×2 k-points (87 atoms): 1,544 s on 60 vCPUs (AMD EPYC).", "r²SCAN+rVV10 energy and dipole of the stack in VASP, on 2×2 k-points (87 atoms): 1,419 s on 60 vCPUs (AMD EPYC).", "r²SCAN+rVV10 energy and dipole of the stack's lower sheet in VASP, on 2×2 k-points (48 atoms): 217 s on 60 vCPUs (AMD EPYC).", "r²SCAN+rVV10 energy and dipole of the stack's upper sheet in VASP, on 2×2 k-points (39 atoms): 691 s on 60 vCPUs (AMD EPYC)."]}